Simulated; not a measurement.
{"formula": "Ca2La2MgTi3O12", "space_group": "P1", "property": "refractive index and optical absorption", "method": {"name": "r²SCAN by independent particles, moved to HSE06's gap, without excitons, local fields, phonons or spin–orbit coupling", "program": "dft", "known_error": "In our tests on 54 crystals with direct gaps over 1.2 eV, it missed the refractive index measured below the gap by 3% on average, while Abbe numbers were about a quarter too high, and absorption near the edge was often only half the measured."}, "notes": ["r²SCAN misplaces the f levels of La, so the transitions from or to them are unreliable.", "The onsets share the error of HSE06's gap. In our tests on 25 oxides of early transition metals to which it gave 2 to 4 eV, HSE06 missed the measured gap, mostly an edge of absorption, by 0.4 eV on average, and was usually too wide.", "The remaining notes are on the crystal's structure and ground state.", "The gap in r²SCAN is typically 20 to 30% too narrow, by our tests."], "caution": "The crystal's structure or ground state is in some doubt; see the notes after the results.", "values": {"refractive_index_at_long_wavelengths": 2.16, "electronic_permittivity": 4.67, "refractive_index_at_589_nm": 2.23, "refractive_index_at_589_nm_by_polarisation": {"at 38° from b": 2.21, "nearly perpendicular to the bc plane": 2.23, "at 38° from c": 2.24}, "birefringence_at_long_wavelengths": 0.026, "birefringence_at_589_nm": 0.028, "abbe_number": 25, "onset_of_direct_absorption_at_1_per_μm_eV": 4.25, "onset_above_band_gap_eV": 0.44, "onset_of_direct_absorption_at_10_per_μm_eV": 4.61, "direct_absorption_at_589_nm_per_μm": 0, "efficiency_of_an_ideal_solar_cell_0.5_μm_thick_by_direct_absorption_percent": 0.0}, "structure": {"cell": {"a": 5.471, "b": 5.535, "c": 7.757, "alpha": 89.87, "beta": 89.9, "gamma": 89.79}, "sites": [["Ca", "1a", 0, 0, 0], ["Ca", "1a", 0.496, 0.4152, 0.4827], ["La", "1a", 0.0098, 0.9339, 0.4813], ["La", "1a", 0.5153, 0.4963, 0.0036], ["Mg", "1a", 0.505, 0.9598, 0.2416], ["Ti", "1a", 0.0053, 0.4599, 0.244], ["Ti", "1a", 0.0151, 0.4632, 0.7406], ["Ti", "1a", 0.5139, 0.9675, 0.7452], ["O", "1a", 0.0736, 0.4408, 0.9878], ["O", "1a", 0.2115, 0.1801, 0.2764], ["O", "1a", 0.2186, 0.1783, 0.7038], ["O", "1a", 0.2862, 0.6606, 0.2832], ["O", "1a", 0.2864, 0.6674, 0.6991], ["O", "1a", 0.4233, 0.94, 0.981], ["O", "1a", 0.5734, 0.9784, 0.5029], ["O", "1a", 0.7216, 0.2417, 0.7828], ["O", "1a", 0.7271, 0.2529, 0.2081], ["O", "1a", 0.7921, 0.7446, 0.7837], ["O", "1a", 0.8045, 0.7418, 0.2008], ["O", "1a", 0.9239, 0.4716, 0.4962]], "relaxed_in": "r²SCAN", "starting_structure": "a calculated one from the Materials Project"}, "ground_state": {"method": "r²SCAN", "program": "dft", "energy_above_hull_meV_per_atom": 14, "magnetic_order": "none"}, "notes_on_the_results": {"notes": ["Every transition is moved up by 1.13 eV, which makes the least direct gap 3.81 eV, as in HSE06. That is also its band gap.", "The transition across r²SCAN's least direct gap, at Γ, is weak: its Kane energy 2|p|²/m is 0.03 eV, as a mean over polarisations. The first transition at that point whose mean Kane energy is 1 eV or more lies 1.66 eV higher.", "Direct absorption that is under 1 per μm, but can still matter in a thick piece, begins at the least direct gap of 3.81 eV.", "Some polarisation reaches 1 per μm at 4.21 eV, and at 4.38 eV all of them do, a spread of 0.17 eV. The first polarisation lies at 25° from b and the last nearly perpendicular to the ab plane, 90° apart.", "Up to 11 eV, the mean ε₂, smoothed, has peaks of 6.5 at 5.8 eV, 4.3 at 7.1 eV and 6.3 at 9.5 eV.", "The remaining notes are on the crystal's structure and ground state.", "Learned potentials relaxed some other structures of this formula and put them higher, and DFT didn't calculate them, so one may still be lower."]}, "run_times": {"this_property": ["HSE06 single point with band energies (20 atoms, 48 k-points, bands at 7 k-points): 58 s on 16 vCPUs (AMD EPYC).", "r²SCAN single point with independent-particle optics, 2 runs (20 atoms, 72 k-points): 31 s (1 k-point for the optics, 79 empty bands) and 6.0 min (103 empty bands) on 16 vCPUs (AMD EPYC).", "Together these used 2.0 vCPU-hours."]}}